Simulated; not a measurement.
{"formula": "Ca3Pt2Sn7", "space_group": "Cmmm", "property": "plasma frequency and Fermi velocity", "method": {"name": "r²SCAN", "program": "The DFT code and BoltzTraP2 26.3.1", "known_error": "In our tests on 28 metals, its plasma frequencies missed the measured ones by 13% in the median and were mostly too high, most of all in the magnets Fe and FeSn, at 1.7 and 2.6 times the measured."}, "notes": ["BoltzTraP2 interpolated the bands from 2193 irreducible k-points. The sums over the Fermi surface are at 300 K, without spin–orbit coupling. The plasma frequency is Drude's, unscreened. All electrons are taken to have one mean free path λ, which isn't calculated. Correlations that make electrons heavier are left out.", "The remaining notes are on the crystal's structure and ground state.", "r²SCAN puts grey tin, the reference for Sn, about 0.1 eV per atom too far below white tin, the metal (against the real difference in Mehl et al., arXiv:2010.07168). So a metal's formation energy can be about 0.1 eV too high for each Sn atom, as our fit to measured intermetallics also finds, with a wide scatter. That changes its energy above the hull only where elemental Sn is a competing phase."], "values": {"plasma_frequency_eV": 4.47, "rms_fermi_velocity_1e5_m_per_s": 6.44, "resistivity_times_mean_free_path_1e-16_ohm_m2": 17.2, "lowest_plasma_frequency_eV": 2.81, "highest_plasma_frequency_eV": 5.12, "resistivity_times_mean_free_path_along_best_axis_1e-16_ohm_m2": 13.2, "resistivity_times_mean_free_path_along_worst_axis_1e-16_ohm_m2": 37.6}, "structure": {"cell": {"a": 4.651, "b": 28.514, "c": 4.636}, "sites": [["Ca", "2a", 0, 0, 0], ["Ca", "4j", 0, 0.3209, 0.5], ["Pt", "4i", 0, 0.1314, 0], ["Sn", "2c", 0.5, 0, 0.5], ["Sn", "4i", 0, 0.2217, 0], ["Sn", "4i", 0, 0.4155, 0], ["Sn", "4j", 0, 0.0839, 0.5]], "relaxed_in": "r²SCAN", "starting_structure": "a calculated one from the Alexandria database"}, "ground_state": {"method": "r²SCAN", "program": "dft", "energy_above_hull_meV_per_atom": 76, "magnetic_order": "none"}, "notes_on_the_results": {"notes": ["The plasma frequency is 5.12 eV along c, 5.07 along a and 2.81 along b, with a root mean square of 4.47. On their own k-mesh, these sums have 0.47 states per eV and atom at the Fermi level.", "The resistivity times λ is 13.2 × 10⁻¹⁶ Ω m² along a, 13.9 along c and 37.6 along b, with a harmonic mean of 17.2."]}, "run_times": {"this_property": ["r²SCAN single point with band energies, 10 runs (12 atoms, 144 k-points): from 11 s (bands at 60 k-points) to 63 s (bands at 1,097 k-points) on 16 vCPUs, summing to 6.5 min.", "BoltzTraP2, band interpolation and Boltzmann transport, 5 runs (12 atoms, 5 bands): from 3 s (60 irreducible k-points) to 50 s (2,193 irreducible k-points) on 4 vCPUs (AMD EPYC), summing to 74 s.", "Together these used 1.8 vCPU-hours."]}}